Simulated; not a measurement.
{"formula": "AgZn2GaO4", "space_group": "I-42m", "property": "orbital make-up of the electronic states", "method": {"name": "r²SCAN, with Löwdin's projections of the states", "program": "our DFT code", "known_error": "In our tests on 61 crystals, our DFT code and VASP agreed within 0.05 eV on a centre and 1 point on a share nine times in ten, but another choice of orbitals often changes a share by 10 to 60% of itself, and typically moves a centre by 0.1 eV, or by 0.3 for an early metal's d and 0.7 for a metal's p."}, "notes": ["Our DFT code projects the states on free atoms' orbitals, made orthogonal by Löwdin's method, and our own script averages over energy, so counts and shares are approximate.", "A shell's centre is the mean energy of the middle 80% of its filled states, over all its element's atoms, and its marks are the means around their 10% and 90% points. Its count includes its share of the bonds, so a formally empty shell has one too.", "What a shell has below the lowest energy that is counted, as in the 2s bands of N, O and F, is left out, so its count can be short.", "In our tests against measurement (in arXiv:1505.05245 and arXiv:2007.11150), r²SCAN put the d states of Zn and Cd 1.6 to 3.2 eV too high.", "Energies are from the valence-band top, and states are counted down to −12 eV, or −17 for Zn 3d and Ga 4s. A shell may have gaps between its marks, so its centre is a mean and needn't be a level. Weight in a distant band can pull a mark far out, and the centre too.", "The shares of the highest filled and the lowest empty state are means over any states that are degenerate with them. Those within 0.3 eV can differ, since a flatter band nearby can outweigh that state.", "The remaining notes are on the crystal's structure and ground state.", "r²SCAN puts Cu's and Ag's filled d levels too high, so such a compound's gap is typically 0.8 to 1.5 eV too narrow, and can close."], "caution": "Some of these results are doubtful; see the notes after them.", "values": {"filled_shells": {"Ag 4d": {"electrons_per_atom": 9.9, "centre_eV": -1.72, "lower_mark_eV": -3.6, "upper_mark_eV": -0.4}, "Zn 3d": {"electrons_per_atom": 9.9, "centre_eV": -5.12, "lower_mark_eV": -6.0, "upper_mark_eV": -2.9}, "Ga 4s": {"electrons_per_atom": 0.5, "centre_eV": -6.4, "lower_mark_eV": -7.0, "upper_mark_eV": -3.5}, "Ga 4p": {"electrons_per_atom": 0.8, "centre_eV": -4.5, "lower_mark_eV": -6.1, "upper_mark_eV": -1.7}, "O 2p": {"electrons_per_atom": 5.2, "centre_eV": -3.41, "lower_mark_eV": -6.2, "upper_mark_eV": -0.8}}, "shares_within_0.3_eV_of_the_valence_band_top_percent": {"O 2p": 48, "Ag 4d": 46, "Zn 3d": 3, "the rest": 3}, "shares_within_0.3_eV_of_the_conduction_band_bottom_percent": {"O 2p": 10, "Ga 4s": 8, "Ag 4d": 1, "Zn 3d": 1, "the rest": 80}, "shares_of_the_highest_filled_state_percent": {"O 2p": 50, "Ag 4d": 46, "Zn 3d": 2, "the rest": 2}, "shares_of_the_lowest_empty_state_percent": {"Ga 4s": 9, "the rest": 90}}, "structure": {"cell": {"a": 4.84, "c": 8.588}, "sites": [["Ag", "2a", 0, 0, 0], ["Zn", "4d", 0, 0.5, 0.25], ["Ga", "2b", 0, 0, 0.5], ["O", "8i", 0.2091, 0.2091, 0.3637]], "relaxed_in": "r²SCAN", "starting_structure": "a calculated one from the Alexandria database"}, "ground_state": {"method": "r²SCAN", "program": "our DFT code", "energy_above_hull_meV_per_atom": 79, "magnetic_order": "none"}, "notes_on_the_results": {"notes": ["The rest of the states lies in shells that aren't named, such as most elements' outer s, or in no orbital, as between the atoms. At the conduction-band bottom it is so large that the named shells are a poor description. Most metals' empty p shells aren't projected on, so their neighbours' counts and shares take in part of that weight."]}, "run_times": {"this_property": ["Our DFT code, r²SCAN single point with density of states (8 atoms, 7×7×7 k-mesh, 13×13×13 k-mesh for the density of states): 11 s on 16 vCPUs (AMD EPYC)."]}}